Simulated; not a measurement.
{"formula": "Ti2Ni", "space_group": "Fd-3m", "property": "electron–phonon coupling and superconductivity", "method": {"name": "An attempt at harmonic phonons and their coupling to the electrons by linear response in r²SCAN, without spin–orbit coupling, and then at the isotropic Eliashberg equations, with an assumed μ* of 0.13, the conventional value (arXiv:cond-mat/9604124), which we take at the phonons' root mean square energy", "program": "dft", "known_error": "In our tests on 39 superconductors it gave 0.3 to 5.5 times the measured transition temperature, and typically 1.3 times, on 20 its λ was typically 1.5 times the value inferred from experiment, and a few metals that hardly superconduct, or don't, got transitions of up to 12 K."}, "notes": ["The DFT code relaxed the crystal again in r²SCAN, where its volume is the same. Linear response gave its harmonic phonons and their coupling to the electrons, on a mesh that stands for a supercell 11 Å wide. The electrons' smearing of 0.4 eV, with which the phonons were calculated, can hide a weak charge-density wave.", "In our test, V and two compounds of Ni got three to five times their measured transitions, and other crystals that are rich in V, Cr or Ni may too."], "caution": "Some of these results are doubtful; see the notes after them.", "values": {"electron_phonon_coupling_lambda": null, "superconducting_temperature_K": null}, "structure": {"origin_choice": 2, "cell": {"a": 11.24}, "sites": [["Ti", "16c", 0, 0, 0], ["Ti", "48f", 0.4385, 0.125, 0.125], ["Ni", "32e", 0.2165, 0.2165, 0.2165]], "relaxed_in": "r²SCAN", "starting_structure": "a measured one from the Crystallography Open Database"}, "ground_state": {"method": "r²SCAN", "program": "dft", "energy_above_hull_meV_per_atom": 0, "magnetic_order": "ferromagnetic", "kind_of_order_is_decided_in_this_method": false}, "notes_on_the_results": {"notes": ["No value is given. The ground state has moments, which a run in PBEsol didn't keep, and this calculation is of the crystal without them.", "Its Fermi surface has features that are too fine for the mesh. There were 2 runs, in which the phonons' mesh, the k-points and the Fermi surface's mesh stood for supercells of the following widths. At 11, 34 and 90 Å, the Fermi surface wasn't well resolved, and λ was 1.01. The run at 11, 34 and 135 Å gave this result. No larger mesh was tried, by our limits on a calculation's runs, memory and time. The run's numbers follow all the same. They may be far off.", "Coupling: λ = 1.06, with 1.49 states per eV per atom at r²SCAN's Fermi level. The density of states is averaged over much less than 0.1 eV, and a mean over that range differs from it. The phonons that couple have a logarithmic mean of 11.0 meV and a root mean square of 16.5 meV, so λ⟨ω²⟩ = 288 meV². That product goes inversely as the mass of the atoms that move, so it weighs light atoms most, and compares the strength of scattering only between crystals of like masses. The highest phonon is 35.5 meV.", "Phonons under 12.7 meV give half of λ. By wavevector, the 46% of the zone that couples most strongly gives half. The three lowest of the 72 branches give 30%. By the atoms that move, Ti gives 0.57 and Ni gives 0.49.", "Transition: the isotropic Eliashberg equations give 8.0 K with an assumed repulsion of μ* = 0.13 at the phonons' root mean square energy, 9.7 K with 0.10 and 6.5 K with 0.16. McMillan's formula gives 8.4 K, and Allen and Dynes's 9.0 K.", "The anisotropic equations, which let the gap vary over the Fermi surface as it can in a clean crystal, and follow the density of states away from the Fermi level, give 8.8 K. At a quarter of that temperature, the middle 90% of the states at the Fermi level have gaps of 1.38 to 1.67 meV, a spread of 19% of their mean.", "The coupling makes the electrons 1 + λ = 2.06 times as heavy, and with that their heat capacity over the temperature is γ = 21.67 mJ/(mol K²) per formula unit. The bands alone give a plasma energy of E = 1.7 eV and a Fermi speed of v = 0.11 × 10⁶ m/s, in the mean over directions. Without defects, the London penetration depth is then ħc√(1 + λ)/E = 164 nm. Mitrović's fit gives a superconducting gap of Δ = 1.35 meV for the isotropic transition, and so a coherence length of ħv/(πΔ(1 + λ)) = 8.02 nm.", "With an eighth of the points on the mesh for the Fermi surface, λ comes out 3% higher, and the transition 0.3 K higher. The density of states on the mesh for the Fermi surface is 11% below the converged one, so λ is probably about as much too low. These numbers are from the run at 11, 34 and 135 Å. The phonons were calculated directly at only some of the wavevectors that would double the primitive cell, so an instability there could be missed. They are only interpolated at q = (0.5, 0.5, 0.5) in the reciprocal axes of the cell that is given.", "The Fermi level lies on a narrow peak, where the density of states is 26% above its mean over about 0.2 eV either way. The smeared phonons don't feel that peak, and scattering would wash it out, so λ may be too high. Spin fluctuations are left out, and if they are strong here they would lower the transition, or remove it.", "The remaining notes are on the crystal's structure and ground state.", "The magnetic order is undecided, since the lowest states are too close to rank with confidence. DFT often gives a metal weak moments that the real one lacks, so this one's may not be real."]}, "run_times": {"this_property": ["r²SCAN single point (24 atoms, 3×3×3 k-mesh): 11 s on 4 vCPUs (Intel Xeon).", "r²SCAN single point (24 atoms, 7×7×7 k-mesh): 12 s on 16 vCPUs (AMD EPYC).", "r²SCAN relaxation (24 atoms, 5×5×5 k-mesh, 6 steps): 51 s on 16 vCPUs (AMD EPYC).", "r²SCAN DFPT electron–phonon coupling with its ground state, Boltzmann resistivity and Eliashberg equations, 2 runs (24 atoms, 108 k-points, 4-point q-mesh): 6.7 h (2,048-point fine k- and q-mesh) and 9.3 h (6,912-point fine k- and q-mesh) on 60 vCPUs.", "Together these used 962 vCPU-hours."]}}